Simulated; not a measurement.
{"step": "TaBr5* + AlH2* → TaBr4* + AlH2Br*", "face": "Al₃Ta(110)", "about": "Part of a network of reactions for the thermal atomic layer deposition of Al3Ta on itself. The slab was cut from the crystal at rev-vdW-DF2's lattice (a = 3.846, c = 8.550 Å), and is 8.1 Å thick, with its lowest 57% of atoms held and Al outermost. In rev-vdW-DF2 it had the lowest surface energy of 23 endings of 9 low-index faces that aren't polar, each in its smallest cell, at chemical potentials midway between those of the film's equilibria with its two neighbouring solids. In rev-vdW-DF2's tests of this slab with Cl, CO and an adatom, a finer k-mesh than the energies' moved an energy of adsorption by up to 0.01 eV (0.7%), a wider cell (where the site was the same) by 0.01 eV (0.6%), and more held layers by 0.04 eV (2.3%), where the percentages are of those energies' mean size.", "method": "Plane-wave PAW DFT in our DFT code. rev-vdW-DF2 made the structures and vibrations, from starts that learned potentials proposed, and r²SCAN+rVV10, optB88-vdW and RPBE are single points on those structures. optB88-vdW is close kin to rev-vdW-DF2, so their agreement shows little, and RPBE has no dispersion, so it binds large fragments too weakly. A star marks what is adsorbed. Each fragment is alone in its cell on a clean face, where a film that grows is crowded and rough. Energies are electronic, with no zero-point energy unless they say so. The slab is Al66Ta18, with its lowest 48 atoms held, in a cell of 1.40 nm² by 25 Å, with a dipole correction. Its k-mesh is 2×2 shifted for structures and 3×3 for energies, which are extrapolated from a Gaussian smearing of 0.2 eV. Each energy had a search for lower electronic states. rev-vdW-DF2's also tested for a magnet, and the other methods have spin only where it found one. Wavenumbers are with the slab held still, so by the reduced mass the stretch of a bond to one of its atoms is too low, by up to about half where that atom is much the lighter. Reactants and products are each at their lowest found, and apart, from runs that aren't among those timed here. For a metal complex that any cycle doses, a whole silane, H2, O2, O3 and N2O, that is only among the forms in which it lands from the gas. Atoms count as bonded within 1.22 times the sum of their covalent radii plus 0.1 Å, and hollows of different stacking aren't told apart.", "search": "The learned potential PET-MAD began 18 scans and 40 guesses with the bonds half made, and refined the lowest, which it also tried at 24 other places. Another learned potential climbed from 32 copies of the lowest tops. DFT tried 1 of the lowest paths, and a lower one may exist. Moves between sites and conformers are taken to be faster than the step. One calculator jumped between all these structures, which is the likely cause of any warning on its trajectory's energy.", "known_errors": ["Against 15 barriers of small molecules on Ru, Rh, Ir and NiAl, derived from measurements (three are those of functionals that match molecular beams, one of them RPBE), the mean absolute error was 0.41 eV (46% of the mean size) in rev-vdW-DF2, 0.50 (55%) in r²SCAN+rVV10, 0.35 (39%) in optB88-vdW and 0.16 (18%) in RPBE. On average rev-vdW-DF2 put the 7 from the gas 0.56 eV (77%) too low, the 5 splittings on the surface 0.29 eV (31%) too low and the 3 recombinations 0.28 eV (22%) too high. In rev-vdW-DF2, 29 differences between them of over 0.2 eV (0.87 on average) were 58% off, and 86% had the right sign. So rev-vdW-DF2 missed our pass mark (0.2 eV and 25%, with differences under 50% off and 85% right in sign). RPBE met it. Trends between faces are barely tested. No measured case had a halogen, a precursor or a large ligand, or was on Mo or a silicide.", "In all 26 whole reactions that were checked against tabulated enthalpies (of metal halides, carbonyls and RuO₄), all four methods put the way from the gaseous precursor to the film too far uphill, by a mean 1.6 to 1.9 eV a molecule (47% to 57% of the mean size). Their spread doesn't show this error, and how it's shared among the steps is unknown.", "A random 162 steps were searched again on PET-MAD alone, about three times as hard and from another seed. In rev-vdW-DF2 its top was over 0.1 eV lower (about 14% of a typical barrier) in 24, and that much higher in 11. Only 10 of the lower ones were converged saddles that lead to the products, and those were at most 0.5 eV lower.", "As a test of the program alone, VASP made r²SCAN+rVV10 single points on the same structures for 1099 steps of smaller fragments without spin. Its barriers differed from our DFT code's by a mean 0.004 eV (0.6% of their mean size), and by at most 0.03."], "outcome": "On the lowest proposed path DFT couldn't converge this step's saddle, so the barrier is only an estimate, which may be too high or too low. The top is no stationary point: DFT relaxed it with its reacting coordinates held where PET-MAD's path was highest, and with springs on any other bond within the adsorbate that was about to part. ", "reaction_energy_eV": {"rev-vdW-DF2": -1.68, "r²SCAN+rVV10": -1.62, "optB88-vdW": -1.66, "RPBE": -1.68, "range": "0.06 eV, 4% of their mean size (0.06 eV without RPBE)", "signs": "agree"}, "in_rev-vdW-DF2": {"apart": {"TaBr5*": "Ta to 4 Al and 1 Ta; Br to 1 Al (×4)", "AlH2*": "Al to 3 Al and 1 Ta; H to 1 Al", "AlH2Br*": "Al to 2 Al and 1 Ta; H to 1 Al (×2)", "TaBr4*": "Ta to 4 Al and 1 Ta; Br to 1 Al (×4)"}, "at_the_top": {"bonds_to_the_slab_Å": {"Ta1–Al(s)": [2.73, 2.83, 3.06], "Ta1–Ta(s)": [3.37], "Br2–Al(s)": [2.54], "Br3–Al(s)": [2.56, 2.88], "Br4–Al(s)": [2.48], "Br5–Al(s)": [2.45], "Al7–Al(s)": [2.71, 2.89, 3.04, 3.12], "Al7–Ta(s)": [2.74], "H8–Al(s)": [1.78]}, "own_bonds_Å": {"Ta1–Br3": 2.77, "Ta1–Br4": 2.72, "Ta1–Br5": 2.84, "Ta1–Br6": 2.56, "Br2–Al7": 2.61, "Al7–H8": 1.8, "Al7–H9": 1.6}, "bader_charge_e": -2.36, "bader_charges_e": {"Ta1": 0.93, "Br2": -0.77, "Br3": -0.67, "Br4": -0.68, "Br5": -0.68, "Br6": -0.5, "Al7": 1.53, "H8": -0.84, "H9": -0.69}, "work_function_eV": {"clean": 4.01, "with_it": 5.03}, "d_band_centre_of_the_bonded_atoms_when_clean_eV": 0.47, "moment_of_the_cell_μB": 0.92, "largest_move_of_a_slab_atom_Å": 0.17, "wavenumbers_cm-1": "54i 22 25 45 49 54 66 71 87 89 106 123 131 143 146 162 170 179 198 214 251 445 467 563 1118 1222 1811"}}, "run_times": ["a search for a fragment's poses with the learned potential PET-MAD (90 atoms): 463 s on 16 vCPUs (AMD EPYC).", "a search for a step's saddles with the learned potential PET-MAD (93 atoms): 2,537 s on 16 vCPUs (AMD EPYC).", "rev-vdW-DF2 search for a saddle and its ends in our DFT code, with the learned potential PET-MAD choosing the steps, 2 runs (93 atoms): 1,211 to 1,747 s each on 16 vCPUs (AMD EPYC, Intel Xeon).", "rev-vdW-DF2 relaxation of a slab in our DFT code (84 atoms): 35 s on 16 vCPUs (AMD EPYC).", "rev-vdW-DF2 single point on a slab in our DFT code, with a search for lower electronic states, 3 runs (84 to 93 atoms): 18 to 240 s each on 16 vCPUs (AMD EPYC).", "r²SCAN+rVV10 single point on a slab in our DFT code, with a search for lower electronic states, 2 runs (84 to 93 atoms): 126 to 707 s each on 16 vCPUs (AMD EPYC).", "optB88-vdW single point on a slab in our DFT code, with a search for lower electronic states, 2 runs (84 to 93 atoms): 29 to 292 s each on 16 vCPUs (AMD EPYC, Intel Xeon).", "RPBE single point on a slab in our DFT code, with a search for lower electronic states, 2 runs (84 to 93 atoms): 28 to 172 s each on 16 vCPUs (AMD EPYC).", "searches for saddles and their ends with a learned potential, and not DFT (93 atoms): 19 s on one shared H100.", "rev-vdW-DF2 force constants of an adsorbate by finite differences in our DFT code, 2 runs (93 atoms): 649 to 828 s each on 16 vCPUs (AMD EPYC, Intel Xeon)."]}